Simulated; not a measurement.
{"formula": "C20H18F8I2N4O2", "space_group": "P-1", "property": "effective masses", "method": {"name": "r²SCAN+rVV10 without spin–orbit coupling or phonons, as the bare bands' conductivity masses, averaged over each edge's carriers at 300 K", "program": "The DFT code and BoltzTraP2 26.3.1"}, "notes": ["A carrier's mass is the harmonic mean over directions.", "The distance to the next band is the least at one k-point, among the states within 0.1 eV of the edge.", "A density-of-states mass gives the effective density of states at 300 K, and can lie under the conductivity mass where a band isn't parabolic.", "Values are capped at 50 mₑ. A heavier mass is only rough, and the interpolation's noise can make it far too light.", "Coordinates of k are in the reciprocal axes of the conventional cell.", "The remaining notes are on the crystal's structure and ground state.", "In a crystal of molecules, the gap in r²SCAN+rVV10 was typically 35 to 45% narrower than by G₀W₀ in our tests."], "structure": {"cell": {"a": 4.893, "b": 10.611, "c": 11.957, "alpha": 69.65, "beta": 90.09, "gamma": 88.23}, "sites": [["C", "2i", 0.0224, 0.4613, 0.3469], ["C", "2i", 0.0265, 0.5615, 0.5195], ["C", "2i", 0.2217, 0, 0.8123], ["C", "2i", 0.276, 0.1755, 0.9031], ["C", "2i", 0.3672, 0.1087, 0.8179], ["C", "2i", 0.3588, 0.9092, 0.342], ["C", "2i", 0.4055, 0.3192, 0.0148], ["C", "2i", 0.4188, 0.8454, 0.2611], ["C", "2i", 0.4602, 0.5453, 0.035], ["C", "2i", 0.4867, 0.983, 0.6597], ["H", "2i", 0.0559, 0.9613, 0.8736], ["H", "2i", 0.1835, 0.3322, 0.0148], ["H", "2i", 0.1957, 0.8761, 0.4056], ["H", "2i", 0.2372, 0.5609, 0.0325], ["H", "2i", 0.3034, 0.7602, 0.2604], ["H", "2i", 0.331, 0.7788, 0.0729], ["H", "2i", 0.4806, 0.5031, 0.8712], ["H", "2i", 0.4711, 0.0713, 0.4007], ["H", "2i", 0.4721, 0.267, 0.1074], ["O", "2i", 0.0322, 0.1746, 0.9314], ["N", "2i", 0.2811, 0.9382, 0.7352], ["N", "2i", 0.4686, 0.2364, 0.9433], ["I", "2i", 0.0753, 0.7181, 0.6947], ["F", "2i", 0.1396, 0.3348, 0.5458], ["F", "2i", 0.1384, 0.4341, 0.7205], ["F", "2i", 0.2842, 0.4944, 0.3206], ["F", "2i", 0.2884, 0.596, 0.4951]], "relaxed_in": "r²SCAN+rVV10", "starting_structure": "a measured one from the Crystallography Open Database"}, "values": {"electron_mass_mₑ": 8.5, "electron_masses_by_direction_mₑ": {"at 4° from a": 4.6, "at 10° from c": 8.0, "at 9° from the normal to the ac plane": "over 50"}, "electron_density_of_states_mass_mₑ": 7.0, "effective_density_of_conduction_states_at_300_K_per_cm3": 4.7e+20, "conduction_bottom_at": "zone-boundary point k = (0, 0.5, 0.5)", "distance_to_the_next_conduction_band_eV": 0.01, "hole_mass_mₑ": 11, "hole_masses_by_direction_mₑ": {"at 20° from [110]": 6.3, "at 21° from [1−10]": 9.3, "at 3° from the normal to the ab plane": "over 50"}, "hole_density_of_states_mass_mₑ": 6.7, "effective_density_of_valence_states_at_300_K_per_cm3": 4.4e+20, "valence_top_at": "Γ", "distance_to_the_next_valence_band_eV": 0.06}, "ground_state": {"method": "r²SCAN+rVV10", "program": "dft", "energy_above_hull_meV_per_atom": 309, "magnetic_order": "none"}, "notes_on_the_results": {"notes": ["Electrons, whose edge lies at the zone-boundary point k = (0, 0.5, 0.5): 4.63 mₑ at 4° from a, 8.04 at 10° from c and 70 at 9° from the normal to the ac plane, with a harmonic mean of 8.46. Their density-of-states mass, with all bands and valleys, is 7.03 mₑ. At the edge's own wavevector, the next band lies 0.10 eV higher. Among the states within 0.1 eV of the edge, that vertical distance falls to about 0.01 eV.", "Holes, whose edge lies at Γ: 6.29 mₑ at 20° from [110], 9.32 at 21° from [1−10] and 77 at 3° from the normal to the ab plane, with a harmonic mean of 10.7. Their density-of-states mass, with all bands and valleys, is 6.74 mₑ. At the edge's own wavevector, the next band lies 0.25 eV lower. Among the states within 0.1 eV of the edge, that vertical distance falls to about 0.06 eV."], "on_the_method": {"known_error": "We have no test on crystals of molecules or on bands as narrow as its electrons' and holes', whose masses depend strongly on the functional, and whose real carriers often hop as small polarons."}}, "run_times": {"this_property": ["r²SCAN+rVV10 single point with band energies, 5 runs (54 atoms, 16 k-points): from 20 s (bands at 21 k-points) to 2.0 min (bands at 320 k-points) on 16 vCPUs (Intel Xeon), summing to 6.3 min.", "BoltzTraP2, band interpolation and Boltzmann transport (54 atoms, 9 bands, 332 irreducible k-points): 7 s on 4 vCPUs (AMD EPYC).", "Together these used 1.7 vCPU-hours."]}}